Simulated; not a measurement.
{"formula": "C3H4N2O2", "space_group": "C2/c", "property": "spin–orbit splittings at the band edges", "method": {"name": "r²SCAN with spin–orbit coupling", "program": "dft", "known_error": "In our tests on 11 semiconductors with no atom heavier than tellurium, r²SCAN's split-off energies were typically 5% under the measured ones (in Carrier and Wei, arXiv:cond-mat/0403409), while its gaps are usually too narrow, and its spin splittings have had only one test against measurement (Sakano et al., arXiv:1205.3005)."}, "notes": ["The bands, and so the gap, were made self-consistent with spin–orbit coupling, with no atom moved.", "The crystal has an inversion, which with time reversal keeps every level twofold, so no band's spins are split.", "Coordinates of k are in the reciprocal axes of the conventional cell.", "The remaining notes are on the crystal's structure and ground state.", "In a crystal of molecules, the gap in r²SCAN+rVV10 was typically 35 to 45% narrower than by G₀W₀ in our tests."], "values": {"r²SCAN_gap_without_the_coupling_eV": 4.46, "r²SCAN_gap_with_the_coupling_eV": 4.46, "valence_top_at": "zone-boundary point k = (0, 1, 0)", "conduction_bottom_at": "zone-boundary point k = (0, 1, 0)", "valence_spin_splitting_meV": 0, "valence_spin_splitting_coefficient_α_eV_Å": 0, "conduction_spin_splitting_meV": 0, "conduction_spin_splitting_coefficient_α_eV_Å": 0}, "structure": {"cell": {"a": 8.901, "b": 12.03, "c": 7.079, "beta": 101.85}, "sites": [["C", "8f", 0.1345, 0.1218, 0.1356], ["C", "8f", 0.2003, 0.4976, 0.675], ["C", "8f", 0.238, 0.3106, 0.7435], ["H", "8f", 0.0414, 0.3841, 0.5393], ["H", "8f", 0.0989, 0.0527, 0.6237], ["H", "8f", 0.1741, 0.2658, 0.836], ["H", "8f", 0.2133, 0.2507, 0.3407], ["O", "8f", 0.025, 0.1562, 0.0151], ["O", "8f", 0.1467, 0.4126, 0.1124], ["N", "8f", 0.1468, 0.3949, 0.6274], ["N", "8f", 0.1627, 0.0138, 0.1875]], "relaxed_in": "r²SCAN+rVV10", "starting_structure": "a measured one from the Crystallography Open Database"}, "ground_state": {"method": "r²SCAN+rVV10", "program": "dft", "energy_above_hull_meV_per_atom": 94, "magnetic_order": "none"}, "notes_on_the_results": {"notes": ["Without the coupling, neither edge is a threefold level that lies clear of the other bands, so no split-off energy is given.", "The remaining notes are on the crystal's structure and ground state.", "Its volume ends 7% smaller than in the measured structure from which it began. The calculation leaves out thermal and zero-point expansion."]}, "run_times": {"this_property": ["r²SCAN single point, 2 runs (44 atoms): 25 s (30 k-points) and 28 s (120 k-points) on 4 vCPUs (Intel Xeon).", "r²SCAN single point with band energies (44 atoms, 30 k-points, bands at 67 k-points): 8 s on 16 vCPUs (AMD EPYC).", "r²SCAN single point with band energies (44 atoms, 30 k-points, bands at 5 k-points): 9 s on 4 vCPUs (Intel Xeon 6975P-C).", "r²SCAN+SOC single point with band energies (44 atoms, 30 k-points, with a search for the band edges over many further k-points): 26 s on 16 vCPUs (AMD EPYC).", "Together these used 13 vCPU-minutes."]}}